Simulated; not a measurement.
{"formula": "Ba2YCu5S6", "space_group": "C2/m", "property": "spin–orbit splittings at the band edges", "method": {"name": "r²SCAN with spin–orbit coupling", "program": "dft", "known_error": "In our tests on 11 semiconductors with no atom heavier than tellurium, r²SCAN's split-off energies were typically 5% under the measured ones (in Carrier and Wei, arXiv:cond-mat/0403409), while its gaps are usually too narrow, and its spin splittings have had only one test against measurement (Sakano et al., arXiv:1205.3005)."}, "notes": ["The bands, and so the gap, were made self-consistent with spin–orbit coupling, with no atom moved.", "The crystal has an inversion, which with time reversal keeps every level twofold, so no band's spins are split.", "Coordinates of k are in the reciprocal axes of the conventional cell.", "The remaining notes are on the crystal's structure and ground state.", "r²SCAN puts Cu's and Ag's filled d levels too high, so such a compound's gap is typically 0.6 to 1.1 eV too narrow, and can close."], "structure": {"cell": {"a": 13.781, "b": 4.022, "c": 10.189, "beta": 91.82}, "sites": [["Ba", "4i", 0.2597, 0, 0.7712], ["Y", "2a", 0, 0, 0], ["Cu", "2d", 0, 0.5, 0.5], ["Cu", "4i", 0.114, 0, 0.4717], ["Cu", "4i", 0.4697, 0, 0.2486], ["S", "4i", 0.0633, 0, 0.2559], ["S", "4i", 0.3498, 0, 0.427], ["S", "4i", 0.3708, 0, 0.0586]], "relaxed_in": "r²SCAN", "starting_structure": "a guess, made by putting other elements into another crystal's structure, and relaxing or resizing it with learned potentials"}, "values": {"r²SCAN_gap_without_the_coupling_eV": 1.1, "r²SCAN_gap_with_the_coupling_eV": 1.09, "valence_top_at": "Γ", "conduction_bottom_at": "zone-boundary point k = (1, 0, −0.5)", "valence_spin_splitting_meV": 0, "valence_spin_splitting_coefficient_α_eV_Å": 0, "conduction_spin_splitting_meV": 0, "conduction_spin_splitting_coefficient_α_eV_Å": 0}, "ground_state": {"method": "r²SCAN", "program": "dft", "energy_above_hull_meV_per_atom": 5, "magnetic_order": "none"}, "notes_on_the_results": {"notes": ["Without the coupling, neither edge is a threefold level that lies clear of the other bands, so no split-off energy is given."]}, "run_times": {"this_property": ["r²SCAN+SOC single point with band energies (14 atoms, 40 k-points, with a search for the band edges over many further k-points): 32 s on 16 vCPUs (AMD EPYC)."]}}